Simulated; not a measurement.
{"formula": "Li(H2SO4)3(HSO4)", "space_group": "P1", "property": "relaxed structure and formation energy", "method": {"name": "r²SCAN+rVV10", "program": "dft", "known_error": "On layered crystals in our tests, it missed measured formation enthalpies by 0.08 eV per atom and volumes by 1.9% on average. Its competing phases and elements may have used any of our builds. Put on one zero, their energies agreed within 0.13 meV per atom in nine of ten, but about one magnetic run in fifty ended in another state."}, "notes": ["A learned potential took the relaxation's first steps, and DFT finished it. No distortion of lower symmetry was looked for, except any that an order of spins or orbitals brings, so the crystal may be unstable against one.", "The hull is built from a list of measured and predicted phases of these elements, in the same method. Most of those were relaxed by a learned potential and then loosely by DFT, which in a few left the potential's cell as it was.", "The formation energy leaves out zero-point energy, which matters with so much hydrogen.", "A label such as H1 counts that element's sites, in the structure's order.", "The formation energy is relative to bcc Li, H₂ molecules, orthorhombic S₈ and O₂ molecules.", "Our list of phases has no other structure of this formula, so none was compared.", "The gap in r²SCAN+rVV10 is typically 20 to 30% too narrow, by our tests."], "values": {"formation_energy_eV_per_atom": -1.346, "energy_above_hull_meV_per_atom": 0, "cohesive_energy_eV_per_atom": 4.06, "band_gap_eV": 6.81, "gap_is_direct": false, "least_direct_gap_eV": 6.87, "density_g_per_cm3": 2.36, "volume_Å3_per_atom": 10.02, "magnetic_order": "none", "dimensions_of_bonding": 2, "is_polar": true, "nearest_neighbours_Å": {"H–O": 0.99, "S–O": 1.43, "Li–O": 2.05}, "neighbours": {"Li": "6 O at 2.05 to 2.15 Å [LiO₆ octahedron, angles 84 to 94°]", "H1, H2, H3, H4, H5 and H6": "1 O at 0.99 to 1.01 Å, facing 1 O at 1.59 to 1.72 Å (O–H···O 167 to 174°)", "H7": "2 O at 1.09 and 1.34 Å (179° apart)", "S1, S2, S3 and S4": "4 O at 1.43 to 1.56 Å", "O1": "1 H at 1.34 Å and 1 S at 1.47 Å", "O2, O5, O6, O11, O12 and O16": "1 S at 1.43 to 1.44 Å and 1 Li at 2.05 to 2.15 Å", "O3 and O14": "1 S at 1.46 to 1.47 Å", "O4, O7, O8, O9, O10, O13 and O15": "1 H at 0.99 to 1.09 Å and 1 S at 1.51 to 1.56 Å"}, "lowest_mixture_of_other_formulas": [{"formula": "H2SO4", "space_group": "P2_1/c", "share_of_atoms": 0.5, "formation_energy_eV_per_atom": -1.233, "structure_is_from": "the Materials Project"}, {"formula": "Li2H2S3O11", "space_group": "Pca2_1", "share_of_atoms": 0.321, "formation_energy_eV_per_atom": -1.585, "structure_is_from": "OQMD"}, {"formula": "(H3O)HSO4", "space_group": "P2_1/c", "share_of_atoms": 0.179, "formation_energy_eV_per_atom": -1.214, "structure_is_from": "the Materials Project"}], "energy_above_that_mixture_meV_per_atom": -4}, "structure": {"cell": {"a": 4.848, "b": 7.224, "c": 8.19, "alpha": 82.64, "beta": 85.77, "gamma": 80.9}, "sites": [["Li", "1a", -0.0006, -0.0024, -0.0063], ["H", "1a", 0.1095, 0.4779, 0.8189], ["H", "1a", 0.3135, 0.5705, 0.3283], ["H", "1a", 0.398, 0.9192, 0.7199], ["H", "1a", 0.5936, 0.0819, 0.2541], ["H", "1a", 0.6771, 0.4158, 0.6412], ["H", "1a", 0.8854, 0.5108, 0.1603], ["H", "1a", 0.985, 0.9802, 0.4895], ["S", "1a", 0.1887, 0.2212, 0.313], ["S", "1a", 0.4583, 0.2591, 0.8271], ["S", "1a", 0.5382, 0.7315, 0.1479], ["S", "1a", 0.7999, 0.7714, 0.6667], ["O", "1a", 0.1015, 0.1377, 0.4783], ["O", "1a", 0.101, 0.1317, 0.1823], ["O", "1a", 0.104, 0.4276, 0.2972], ["O", "1a", 0.2684, 0.4286, 0.8918], ["O", "1a", 0.303, 0.7709, 0.047], ["O", "1a", 0.2971, 0.1089, 0.819], ["O", "1a", 0.4498, 0.6627, 0.328], ["O", "1a", 0.5146, 0.1991, 0.303], ["O", "1a", 0.4766, 0.8006, 0.6712], ["O", "1a", 0.5405, 0.325, 0.6451], ["O", "1a", 0.6974, 0.882, 0.1593], ["O", "1a", 0.6964, 0.2216, 0.9253], ["O", "1a", 0.7311, 0.5636, 0.0832], ["O", "1a", 0.8812, 0.5669, 0.6802], ["O", "1a", 0.8937, 0.8506, 0.4962], ["O", "1a", 0.8929, 0.8652, 0.7918]], "relaxed_in": "r²SCAN+rVV10", "before_relaxation": {"source": "a calculated one from the Materials Project", "space_group": "P1", "cell": {"a": 5.068, "b": 7.334, "c": 8.816, "alpha": 81.85, "beta": 87.16, "gamma": 81}, "sites": [["Li", "1a", 0, 0, 0], ["H", "1a", 0.1325, 0.4744, 0.8091], ["H", "1a", 0.3111, 0.569, 0.3099], ["H", "1a", 0.4298, 0.9217, 0.7248], ["H", "1a", 0.5594, 0.0766, 0.2527], ["H", "1a", 0.6855, 0.4176, 0.6554], ["H", "1a", 0.8728, 0.5149, 0.1652], ["H", "1a", 0.9726, 0.9756, 0.4895], ["S", "1a", 0.1694, 0.2209, 0.3016], ["S", "1a", 0.471, 0.2558, 0.8228], ["S", "1a", 0.5333, 0.7347, 0.1487], ["S", "1a", 0.8157, 0.7718, 0.6737], ["O", "1a", 0.0717, 0.1445, 0.4541], ["O", "1a", 0.0868, 0.1365, 0.1762], ["O", "1a", 0.1032, 0.428, 0.2806], ["O", "1a", 0.2878, 0.4243, 0.8792], ["O", "1a", 0.3108, 0.7792, 0.0478], ["O", "1a", 0.3141, 0.1089, 0.8101], ["O", "1a", 0.4397, 0.6622, 0.3145], ["O", "1a", 0.4844, 0.1882, 0.3037], ["O", "1a", 0.5039, 0.807, 0.6754], ["O", "1a", 0.5575, 0.3248, 0.6545], ["O", "1a", 0.688, 0.8818, 0.1654], ["O", "1a", 0.6964, 0.2146, 0.9212], ["O", "1a", 0.7196, 0.5687, 0.0916], ["O", "1a", 0.8858, 0.5678, 0.6921], ["O", "1a", 0.9048, 0.8416, 0.5112], ["O", "1a", 0.914, 0.8657, 0.7871]]}}, "notes_on_the_results": {"notes": ["Through its 6 O, Li shares corners with 6 S. Through their 4 O, S1 and S4 each share a corner with 1 Li. Through their 4 O, S2 and S3 each share corners with 2 Li.", "The strongest bonds, judged by their lengths, form layers, and the shortest contact between those is H–O at 1.59 Å. Between atoms other than H it is O–O at 2.60 Å.", "No moments survive from a start with parallel spins.", "The band gap is indirect, from a point near k = (−0.09, 0.4, 0.06) to Γ. The least direct gap lies at Γ. Here k is in the reciprocal axes of the conventional cell."]}, "run_times": {"relaxation_and_ground_state": ["The learned potential PET-MAD, first guess at the structure, which DFT may not use (28 atoms): 23 s on 4 vCPUs (AMD EPYC).", "r²SCAN+rVV10 single point (28 atoms, 40 k-points, spin-polarised): 33 s on 16 vCPUs (Intel Xeon).", "r²SCAN+rVV10 relaxation, 2 runs (28 atoms): 25 s (40 k-points, 12 steps) and 61 s (144 k-points, 2 steps) on 16 vCPUs (Intel Xeon).", "r²SCAN+rVV10 single point with band energies, 2 runs (28 atoms, 40 k-points): 26 s (bands at 132 k-points) and 27 s (bands at 22 k-points) on 16 vCPUs (Intel Xeon).", "Together these used 47 vCPU-minutes."]}}